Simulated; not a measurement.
{"subject": "Segregation of S in place of Ru to the coincidence interface of RuAl(110) with Ti-terminated TiN(111)", "series": ["Guests in place of Ru at the coincidence interface of RuAl(110) with Ti-terminated TiN(111), in which the guest changes", "S in place of Ru at the interfaces of RuAl (CsCl type), in which the other material or the faces that meet changes"], "method": "Plane-wave PAW r²SCAN, at a cutoff of 510 eV, with no spin–orbit coupling, zero-point energy or entropy. The periodic cell has 303 sites and one guest for every 1.64 nm² of the interface, 8.9 Å from its images. Its size is fixed, and its second interface, whose atoms are held, is 12.9 Å away across the RuAl. The learned potential PET-MAD proposed forms at the interface from 101 starts. r²SCAN relaxed 7 of those forms, mostly the likeliest to be lowest. The perfect crystal, in a cell of 128 sites, was searched likewise. Throughout, the perfect crystal included, the guest replaces one Ru atom. It may prefer another sort of site, which isn't compared here. A guest beside a vacancy wasn't tried, and a large one may lie lower there. Nor was it tried on the sites of the TiN or inside that, where it may lie lower. Relaxations ran to 0.015 eV/Å, looser than the program's default, on 3 k-points with a Gaussian smearing of 0.25 eV. Each energy is a single point on 17 k-points, at a smearing of 0.15 eV, with a search for lower electronic states, extrapolated to no smearing. In those the program solves a few k-points and interpolates to the rest, which isn't its default, and the search's trials take a coarser mesh. The other cells' meshes are about as dense. The other methods are such single points on r²SCAN's lowest structures, scaled to their own volume of RuAl: PBEsol (480 eV, lengths × 0.9975) and RPBE (480 eV, lengths × 1.0131). Neighbours are an element's atoms up to 1.25 times as far as its nearest. A Bader charge is left out where the program warned that the basins are ill-defined. A segregation energy is a form's energy less that of the guest's lowest form in the perfect crystal, so a negative one means that the interface binds it. Whether the guest would dissolve or precipitate isn't tested.", "known_errors": "In our tests on 6 cases at interfaces, twice the area moved the lowest segregation energy by 0.04 eV on average (8% of the mean size, and at most 0.11 eV), and the change in the work of separation by 0.07 eV on average (8% of the mean size, and at most 0.18 eV). Harder searches on other potentials found a form over 0.05 eV lower, in the bulk or at the interface, in none of 20 random cases, and on the faces in 4 of 20. None of those tests had a compound wire or SiO2. ", "lab_check": "Too few measurements could be compared to pass or fail our segregation energies at interfaces. Against the only one, a loosely measured enthalpy at Al's interface with Al₂O₃, r²SCAN bound the guest too weakly, by 57% of the measured size.", "clean_interface": {"method": "r²SCAN", "surface_cells_of_wire_and_partner": [13, 21], "angle_between_their_shortest_lattice_vectors_deg": 11.3, "wire_strain_percent": 0, "partner_principal_strains_percent": [1.7, -1.2], "wire_thickness_A": 12.9, "partner_thickness_A": 9.5, "wire_atoms_in_a_full_layer": 26, "wire_atoms_added_at_the_interface": 0, "wires_outer_layers": [{"atoms": 26, "spacing_from_the_partners_first_layer_A": 2.29}], "pairs_across_the_interface": {"Al-N": {"shortest_A": 3.57}, "Al-Ti": {"shortest_A": 2.63, "within_3.37_A": {"pairs_per_nm2": 20.8, "mean_A": 2.97}}, "Ru-N": {"shortest_A": 3.34}, "Ru-Ti": {"shortest_A": 2.37, "within_3.67_A": {"pairs_per_nm2": 28.1, "mean_A": 2.94}}}, "work_of_separation_J_m2": 4.7, "work_of_parting_one_layer_within_the_wire_J_m2": 4.18, "found_by": "learned potentials' searches over translations and the number of the wire's formula units, with the lowest forms relaxed in r²SCAN. The orientation and termination were chosen, and the interface was kept sharp."}, "in_the_perfect_crystal": [{"form": "in place of Ru", "r²SCAN": {"site_without_the_guest": {"neighbours": "8 Al at a mean 2.58 Å and 6 Ru at a mean 2.98 Å", "Voronoi_volume_A3": 13.3}, "guest_off_that_site_A": 0.56, "guest_to_neighbours_A": {"Al": [2.34, 2.62, 2.62, 2.62, 2.91, 2.91, 2.92], "Ru": [2.57, 2.58, 2.58]}, "guest_Voronoi_volume_A3": 14.4, "largest_move_of_the_host_A": 0.32, "guest_Bader_charge_e": -1.23, "guest_Hirshfeld_moment_muB": 0.0}, "PBEsol": {"guest_Hirshfeld_moment_muB": 0.0}, "RPBE": {"guest_Hirshfeld_moment_muB": 0.0}}], "at_the_interface": [{"form": "in place of Ru, 0.5 Å from the plane (the roomiest site)", "such_places_per_nm2": 0.61, "r²SCAN": {"site_without_the_guest": {"neighbours": "2 Ti at a mean 2.58 Å, 6 Al at a mean 2.65 Å and 4 Ru at a mean 3.11 Å", "Voronoi_volume_A3": 14.6}, "guest_off_that_site_A": 0.86, "guest_to_neighbours_A": {"Ti": [2.4, 2.44, 2.48], "Ru": [2.44], "Al": [2.46, 2.47, 2.93], "N": [3.28, 3.32, 3.37]}, "guest_Voronoi_volume_A3": 14.9, "largest_move_of_the_host_A": 0.12, "guest_Bader_charge_e": -1.58, "guest_Hirshfeld_moment_muB": 0.0, "segregation_energy_eV": -1.36}, "PBEsol": {"guest_Hirshfeld_moment_muB": 0.0}, "RPBE": {"guest_Hirshfeld_moment_muB": 0.0}}, {"form": "in place of Ru, 0.5 Å from the plane", "such_places_per_nm2": 0.61, "r²SCAN": {"site_without_the_guest": {"neighbours": "1 Ti at a mean 2.37 Å, 6 Al at a mean 2.61 Å and 4 Ru at a mean 3.02 Å", "Voronoi_volume_A3": 14.3}, "guest_off_that_site_A": 0.99, "guest_to_neighbours_A": {"Ti": [2.3, 2.46, 2.47], "Ru": [2.31], "Al": [2.33, 2.67]}, "guest_Voronoi_volume_A3": 14.5, "largest_move_of_the_host_A": 0.18, "guest_Bader_charge_e": -1.57, "guest_Hirshfeld_moment_muB": 0.0, "segregation_energy_eV": -1.34}}, {"form": "in place of Ru, 0.5 Å from the plane", "such_places_per_nm2": 0.61, "r²SCAN": {"site_without_the_guest": {"neighbours": "1 Ti at a mean 2.38 Å, 6 Al at a mean 2.62 Å and 4 Ru at a mean 3.07 Å", "Voronoi_volume_A3": 14.3}, "guest_off_that_site_A": 0.89, "guest_to_neighbours_A": {"Al": [2.32, 2.7], "Ti": [2.34, 2.44, 2.51], "Ru": [2.42]}, "guest_Voronoi_volume_A3": 14.8, "largest_move_of_the_host_A": 0.26, "guest_Bader_charge_e": -1.55, "guest_Hirshfeld_moment_muB": 0.0, "segregation_energy_eV": -1.27}}, {"form": "in place of Ru, 0.5 Å from the plane", "such_places_per_nm2": 0.61, "r²SCAN": {"site_without_the_guest": {"neighbours": "2 Ti at a mean 2.67 Å, 6 Al at a mean 2.64 Å and 4 Ru at a mean 3.01 Å", "Voronoi_volume_A3": 14.4}, "guest_off_that_site_A": 0.98, "guest_to_neighbours_A": {"Ru": [2.27], "Ti": [2.31, 2.37, 2.58], "Al": [2.48, 2.51, 2.96]}, "guest_Voronoi_volume_A3": 14.6, "largest_move_of_the_host_A": 0.24, "guest_Bader_charge_e": -1.58, "guest_Hirshfeld_moment_muB": 0.0, "segregation_energy_eV": -1.2}}, {"form": "in place of Ru, 0.5 Å from the plane", "such_places_per_nm2": 0.61, "r²SCAN": {"site_without_the_guest": {"neighbours": "2 Ti at a mean 2.59 Å, 6 Al at a mean 2.65 Å, 4 Ru at a mean 3.12 Å and 3 N at a mean 3.82 Å", "Voronoi_volume_A3": 14.6}, "guest_off_that_site_A": 0.89, "guest_to_neighbours_A": {"Ti": [2.41, 2.46, 2.47], "Al": [2.43, 2.47, 2.9], "Ru": [2.45], "N": [2.94]}, "guest_Voronoi_volume_A3": 14.8, "largest_move_of_the_host_A": 0.14, "guest_Hirshfeld_moment_muB": 0.0, "segregation_energy_eV": -1.08}}, {"form": "in place of Ru, 0.5 Å from the plane", "such_places_per_nm2": 0.61, "r²SCAN": {"site_without_the_guest": {"neighbours": "1 Ti at a mean 2.40 Å, 6 Al at a mean 2.62 Å and 4 Ru at a mean 3.09 Å", "Voronoi_volume_A3": 14.4}, "guest_off_that_site_A": 0.83, "guest_to_neighbours_A": {"Al": [2.33, 2.63], "Ti": [2.37, 2.42, 2.57], "Ru": [2.45], "N": [2.93]}, "guest_Voronoi_volume_A3": 14.8, "largest_move_of_the_host_A": 0.25, "guest_Bader_charge_e": -1.55, "guest_Hirshfeld_moment_muB": 0.0, "segregation_energy_eV": -1.04}}, {"form": "in place of Ru, 3.4 Å from the plane (the tightest site)", "such_places_per_nm2": 0.61, "r²SCAN": {"site_without_the_guest": {"neighbours": "8 Al at a mean 2.55 Å and 6 Ru at a mean 3.01 Å", "Voronoi_volume_A3": 12.9}, "guest_off_that_site_A": 0.59, "guest_to_neighbours_A": {"Al": [2.31, 2.58, 2.6, 2.62, 2.67], "Ru": [2.48, 2.49, 2.56]}, "guest_Voronoi_volume_A3": 13.5, "largest_move_of_the_host_A": 0.32, "guest_Bader_charge_e": -1.29, "guest_Hirshfeld_moment_muB": 0.0, "segregation_energy_eV": -0.36}}], "lowest_form": {"segregation_energy_eV": {"r²SCAN": -1.36, "PBEsol": -1.46, "RPBE": -1.36}, "agreement": "The methods agree on the sign. In r²SCAN, PBEsol and RPBE the interface binds the guest. They span 0.10 eV, or 7% of the largest."}, "cohesion": {"method": "The cell is parted between its two materials by 13 Å of vacuum, with a dipole correction, and relaxed. The change in the work of separation is the guest's energy on the faces less that in its lowest form at the interface (Rice and Wang's measure), so a positive one strengthens it and a negative one embrittles it. This is ideal brittle parting, with no plasticity, and it matters only as far as the guest gathers there. r²SCAN relaxed 2 of the potential's forms on the faces. The two materials stay joined at the cell's second interface.", "lab_check": "This sort missed its lab check, of the sign of a guest's effect on adhesion. With the guest in the lowest form that counted on either face, r²SCAN (in some cases r²SCAN+rVV10) had the right sign in 12 of 13 cases where it lowers a measured adhesion, and in 6 of 11 where it raises one (3 of 11 before we found values on oxides' faces unsound, and stopped counting them). With the guest kept on the wire's face those were 9 of 13 and 9 of 11. Most of the measurements are loose, and a bare face can be far more reactive than a real one.", "doubts": ["Some of these results are doubtful; see the notes after them."], "with_the_guest_on_the_face_of_the_wire": {"form": "1.4 Å beyond the outermost plane of the face of RuAl, with one Ru site left empty 2.0 Å away", "r²SCAN": {"site_without_the_guest": {"neighbours": "6 Al at a mean 2.58 Å and 4 Ru at a mean 2.99 Å"}, "guest_off_that_site_A": 1.96, "guest_to_neighbours_A": {"Ru": [2.27], "Al": [2.44, 2.5]}, "largest_move_of_the_host_A": 0.21, "guest_Bader_charge_e": -1.12, "guest_Hirshfeld_moment_muB": 0.01, "change_in_work_function_eV": 0.06, "segregation_energy_eV": -2.83}, "PBEsol": {"guest_Hirshfeld_moment_muB": 0.0}, "RPBE": {"guest_Hirshfeld_moment_muB": 0.0}, "change_in_work_of_separation_eV_per_guest": {"r²SCAN": -1.48, "PBEsol": -1.2, "RPBE": -1.37}, "at_this_coverage": {"r²SCAN": {"J_m2": -0.14, "percent_of_the_clean_work": -3.1}}, "agreement": "The methods agree on the sign. In r²SCAN, PBEsol and RPBE it lowers the work of this parting, which isn't the easiest. They span 0.28 eV, or 19% of the largest."}, "with_the_guest_on_the_face_of_the_other_material": {"form": "1.7 Å beyond the outermost plane of the face of TiN, with one Ru site left empty on the other face", "r²SCAN": {"site_without_the_guest": {"neighbours": "6 Al at a mean 2.58 Å and 4 Ru at a mean 2.99 Å"}, "guest_to_neighbours_A": {"Ti": [2.42, 2.43, 2.43], "N": [3.29, 3.34, 3.34]}, "largest_move_of_the_host_A": 0.1, "guest_Bader_charge_e": -1.22, "guest_Hirshfeld_moment_muB": 0.11, "change_in_work_function_eV": 0.07, "segregation_energy_eV": -4.75}, "PBEsol": {"guest_Hirshfeld_moment_muB": 0.04}, "RPBE": {"guest_Hirshfeld_moment_muB": 0.07}, "change_in_work_of_separation_eV_per_guest": {"r²SCAN": -3.4, "PBEsol": -2.96, "RPBE": -3.17}, "at_this_coverage": {"r²SCAN": {"J_m2": -0.33, "percent_of_the_clean_work": -7.1}}, "agreement": "The methods agree on the sign. In r²SCAN, PBEsol and RPBE it lowers the work of separation of the interface. They span 0.44 eV, or 13% of the largest."}, "notes_on_the_results": {"doubts": ["In r²SCAN, PBEsol and RPBE, on the faces, the cell without the guest is magnetic, and the guest can change its moments.", "The clean RuAl parts more easily within itself, so this isn't where the joint would break, and its own atoms may also gain by staying on the other face."]}}, "structure": {"about": "The lowest form at the interface, relaxed in r²SCAN, in Å, from the guest outwards. The interface is normal to z.", "cell": [[-2.983, 8.436, 0.0], [-17.896, -4.218, 0.0], [0.049, 0.296, 22.402]], "atoms": "S 0.00 0.00 0.00; Ti -0.41 -1.60 1.74; Ti -1.29 1.22 1.67; Ru 2.38 0.01 -0.52; Al 0.77 2.18 -0.82; Al 0.85 -2.21 -0.71; Ti 1.64 0.65 1.74; Al 0.73 0.09 -2.83; Al -2.34 -1.94 -0.71; N 1.30 -1.03 2.83; N -1.67 -0.43 2.83; N 0.32 1.81 2.82; Al -2.45 2.25 -0.74; Ru -0.82 -1.98 -2.74; Al -2.38 0.14 -2.71; Ru -0.84 2.21 -2.79; Ti 2.59 -2.17 1.71; Ti -3.36 -1.01 1.69; Ti 0.66 3.54 1.65; Ru -3.94 0.22 -0.44; Ti 0.00 0.10 4.05; Ru 2.16 -2.02 -2.77; Ru -0.86 -4.04 -0.49; Ru 2.16 2.18 -2.84; Ru -0.78 4.13 -0.49; Al 3.70 2.12 -0.90; Al 3.77 -2.08 -0.77; N -0.67 -3.26 2.87; N 3.31 1.21 2.81; N -2.62 2.40 2.80; Al 3.68 0.08 -2.83; Ti 0.66 -4.33 1.61; Ti -2.33 -3.79 1.61; Ti 4.55 0.03 1.59; Ru 2.16 4.27 -0.52; Ru -0.86 0.13 -4.83; Ti -4.23 1.82 1.69; Ti 3.63 2.91 1.66; Al 0.66 -4.12 -2.71; Ti 1.01 -2.71 4.05; Ti -1.99 -2.10 4.05; Ti 2.99 -0.50 4.00; Ti -2.94 0.69 4.04; Ti 1.98 2.33 4.02; Ti -0.99 2.93 4.00; Ru -3.85 -1.93 -2.72; Al 0.69 4.31 -2.75; Ru -3.86 2.27 -2.74; N 2.31 -3.83 2.85; Al 0.66 -1.98 -4.89; N -3.64 -2.67 2.86; Ru 5.32 0.10 -0.65; N 4.30 -1.64 2.76; Ru 2.17 0.11 -4.93; Al -2.37 -4.05 -2.69; N -4.59 0.17 2.88; N 2.34 4.01 2.82; Al 0.66 2.22 -4.94; N -0.32 -1.57 5.29; N 1.67 0.63 5.26; N -1.32 1.24 5.28; Ru -3.89 -3.99 -0.47; Al -2.36 -1.96 -4.85; Al -5.39 -1.84 -0.73; Al -2.35 2.25 -4.88; Al -5.46 2.33 -0.71; Al -5.37 0.19 -2.71; Ru -3.85 0.15 -4.83; Ru 5.14 -2.01 -2.83; N 2.67 -2.18 5.26; Ru 5.11 2.22 -2.94; Al 3.62 4.34 -2.82; N -3.30 -0.97 5.30; N 0.68 3.45 5.26; Ru -0.85 -4.06 -4.80; Ti -5.29 -3.26 1.65; Ti -6.20 -0.35 1.66; Al 3.64 -2.00 -4.94; Ti 5.64 -2.78 1.63; Ti 4.01 -3.30 4.01; Al 3.62 2.23 -5.02; Ti -4.97 -1.52 4.04; Ti 4.98 1.71 3.97; Ru 5.01 4.26 -0.57; Ti -3.97 3.51 4.02; Ru 2.16 -4.10 -4.84; Ti 0.34 1.75 6.51; Ti 1.36 -1.05 6.53; Ti -1.62 -0.44 6.57; N 6.28 0.58 2.75; Ru 2.14 4.33 -4.91; N 5.33 3.39 2.76; N -2.30 -3.78 5.30; N -5.59 2.98 2.82; N 3.67 2.84 5.23; Al 0.63 0.15 -6.97; N 4.67 0.02 5.22; Al 6.68 -2.00 -0.82; Al 6.59 2.27 -1.01; N -2.31 4.05 5.28; Ru -7.02 0.23 -0.52; N -4.29 1.85 5.29; Ti -3.94 -4.33 4.02; Ru 5.13 0.12 -4.95; Ti 6.66 2.26 1.62; Al -5.36 -4.03 -2.71; Ti 4.02 4.52 3.97; Ti 5.96 -1.11 3.94; Al 6.65 0.13 -2.88; Ru -0.86 -1.96 -6.96; Ti -5.92 1.31 4.06; Al -2.34 0.15 -6.93; Ti -0.64 -3.25 6.54; Ti 3.34 1.15 6.47; Ru -3.85 -4.06 -4.81; Ru -0.85 2.26 -7.01; Ti -2.66 2.37 6.53; N -6.60 -2.05 2.79; Al -5.33 -1.96 -4.88; Al -5.34 2.27 -4.86; Ru 2.13 -1.96 -7.02; Ru -6.85 -1.91 -2.81; Ru 2.12 2.25 -7.07; Ru -6.87 2.30 -2.75; N 0.05 0.09 7.75; Ti 7.60 -0.56 1.59; Ti -7.20 2.43 1.71; Ti 5.72 5.05 1.60; Al 3.63 0.14 -7.05; Ru -6.86 -3.94 -0.47; Ti -3.63 -2.64 6.53; N -5.59 -4.88 2.81; Ti 2.36 -3.87 6.51; Ti 2.35 3.95 6.50; Ti 4.33 -1.65 6.49; Ti -4.62 0.17 6.53; Al 0.66 -4.07 -6.90; N -7.55 0.76 2.84; N -5.29 -3.18 5.27; N 7.32 -2.26 2.76; N 5.66 -2.79 5.23; Ru 8.17 0.28 -0.58; Ru -3.84 -1.98 -6.97; N -6.28 -0.37 5.27; N 2.03 2.28 7.65; Ru -3.82 2.25 -6.96; Al 0.65 4.37 -6.99; N -0.98 2.88 7.68; N 1.06 -2.75 7.73; N -1.94 -2.12 7.76; N 3.06 -0.52 7.70; Al -2.34 -4.08 -6.87; N -2.98 0.72 7.75; Ru 5.11 4.35 -4.95; Ru -6.82 0.16 -4.87; Al 6.55 4.38 -2.86; Al 6.61 -1.98 -4.98; Al 6.61 2.24 -5.04; Al -8.41 -1.81 -0.89; N 6.65 2.23 5.21; Al -5.32 0.13 -6.95; Ti -8.23 -2.65 1.65; Ru 8.10 -1.96 -2.84; Al -8.47 2.33 -0.71; Al -8.37 0.20 -2.80; Ti -6.93 -3.74 3.99; Ru 8.09 2.29 -2.93; Ti -7.92 -0.91 3.98; Ti 7.01 3.89 3.95; Ru 5.12 -1.97 -7.08; Ti 7.97 1.10 3.97; Ti 1.76 0.62 8.81; Ru 7.86 4.42 -0.61; Ti 5.32 3.37 6.48; Ru 5.12 2.24 -7.11; Al 3.62 4.35 -7.05; Ti 6.33 0.56 6.44; Ti -1.30 1.24 8.88; Ti -0.20 -1.58 8.92; Ru -0.87 0.17 -9.08; Ti -5.65 3.00 6.56; Ti -7.24 -5.40 1.62; N 5.65 5.04 5.21; N 8.33 2.77 2.74; N 7.64 -0.58 5.20; N 5.01 1.69 7.64; Ti -9.15 0.25 1.60; Al 0.60 -1.92 -9.09; N -4.97 -1.49 7.73; N -7.28 2.45 5.28; N 4.03 -3.36 7.70; Ru -6.82 -4.07 -4.87; Ru 2.10 0.19 -9.12; N -3.98 3.50 7.74; Al 0.61 2.30 -9.17; Ti 0.71 3.35 8.86; Ru 8.11 0.14 -4.95; Ti -6.63 -2.03 6.51; Ti 2.73 -2.18 8.87; Ti -3.26 -0.99 8.91; Al -2.38 -1.97 -9.03; Ru -6.85 -6.15 -2.80; N 7.37 5.57 2.79; Al -2.33 2.27 -9.09; Al -5.33 -4.10 -6.93; Al 6.61 0.13 -7.07; Al 9.48 -1.90 -0.78; N 9.31 -0.06 2.77; N -4.00 -4.31 7.77; N 3.99 4.48 7.68; N 6.00 -1.12 7.66; Ru -3.82 0.13 -9.06; N -6.01 1.32 7.71; Al -8.29 -1.96 -4.98; Ru -0.83 -4.05 -8.97; Ti -5.64 -4.85 6.52; Al -8.32 2.26 -4.90; Ti -2.32 -3.80 8.88; Ti 8.96 -1.71 3.97; Ti -2.28 3.97 8.84; Ti -8.92 1.90 4.02; Al 9.59 0.17 -2.80; Ru -6.80 -1.99 -7.04; Ti 7.30 -2.25 6.45; Ru -6.81 2.23 -6.98; Ti 3.69 2.78 8.89; Ti 4.75 0.03 8.83; Ti -7.62 0.77 6.48; Al 3.59 -1.92 -9.18; Ti -4.36 1.84 8.90; N -8.27 -2.58 5.23; Al 3.61 2.28 -9.20; Ru 2.12 -4.02 -9.07; Ru 2.12 4.39 -9.15; Ru 8.09 4.37 -4.93; N -7.28 -5.39 5.23; Ru 5.10 0.15 -9.18; Ru -3.82 -4.13 -8.97; Al 6.62 4.34 -7.05; N -9.26 0.22 5.23; Al -5.26 2.22 -9.05; Al -5.32 -2.01 -9.11; Ti -5.33 -3.11 8.85; Al -8.29 0.12 -7.00; Ti 5.64 -2.79 8.85; Ti 8.28 2.79 6.48; Ti -6.33 -0.36 8.89; Ru 8.11 -1.99 -7.09; Al 9.59 -1.97 -4.96; Ru 8.12 2.23 -7.10; N -6.97 -3.71 7.71; N 6.94 3.91 7.67; N 7.97 1.11 7.64; N -7.97 -0.88 7.69; Al 0.51 0.23 -11.13; Ti 7.28 5.58 6.44; Ru -0.99 -1.64 11.15; Ti 6.66 2.25 8.88; Ru 1.99 -1.55 11.04; Ti 9.30 -0.03 6.47; Al -2.40 0.16 -11.08; Ru -0.81 2.65 11.01; Ru -6.77 0.09 -9.11; Ru 5.14 4.34 -9.17; Ru 2.13 2.67 10.99; Al 6.61 -1.97 -9.22; Al 6.63 2.22 -9.22; Ti 5.58 5.06 8.81; Ru -6.81 -6.22 -7.04; Ti 7.65 -0.55 8.82; Al 0.59 -3.95 -11.01; Al 3.49 0.25 -11.19; Ti -7.39 2.43 8.91; N 8.92 -1.72 7.63; Al -2.31 -4.11 -10.89; Ru -3.84 -1.83 11.08; Al 9.60 0.12 -7.03; Ru -3.66 2.63 11.07; N -9.00 1.91 7.66; Al 0.57 4.49 -11.14; Ru -6.79 -4.15 -9.11; Ru 5.07 -1.60 10.94; Ru 8.12 0.09 -9.18; Al -5.20 0.06 -11.12; Ti -8.28 -2.51 8.86; Ru 5.16 2.56 10.98; Al -8.24 2.18 -9.11; Al 3.65 4.36 -11.17; Al -8.26 -2.03 -9.20; Ti -7.37 -5.41 8.83; Ti -9.35 0.24 8.79; Al -5.21 -4.25 -11.02; Ru -6.71 -1.83 10.97; Al 6.61 0.43 11.19; Ru -6.52 2.47 11.11; Ru -9.74 0.08 -9.15; Al 9.63 -2.03 -9.20; Al 6.74 4.28 -11.19; Ru 8.19 -1.78 10.93; Al -8.13 0.04 -11.19; Ru 8.21 2.45 10.97; Al -8.26 -4.23 -11.18; Ru -9.54 2.43 11.02"}, "run_times": ["relaxations with the learned potential PET-MAD, which propose the guest's sites, 3 runs (128 to 303 atoms): 81 to 1,011 s each on 16 vCPUs (AMD EPYC).", "r²SCAN relaxation, 2 runs (128 atoms): 128 to 274 s each on 8 vCPUs (AMD EPYC).", "r²SCAN single point, with a search for lower electronic states, in the DFT code, 11 runs (128 to 303 atoms): 37 to 265 s each on one H200.", "r²SCAN single point, with a search for lower electronic states, in the DFT code (128 atoms): 280 s on 16 vCPUs (AMD EPYC).", "PBEsol stresses of the perfect crystal, for its lattice, in the DFT code (2 atoms): 5 s on 16 vCPUs (AMD EPYC).", "PBEsol single point, with a search for lower electronic states, in the DFT code (128 atoms): 121 s on 16 vCPUs (AMD EPYC).", "PBEsol single point, with a search for lower electronic states, in the DFT code, 6 runs (128 to 303 atoms): 22 to 70 s each on one H200.", "RPBE stresses of the perfect crystal, for its lattice, in the DFT code (2 atoms): 5 s on 16 vCPUs (AMD EPYC).", "RPBE single point, with a search for lower electronic states, in the DFT code (128 atoms): 216 s on 16 vCPUs (AMD EPYC).", "RPBE single point, with a search for lower electronic states, in the DFT code, 3 runs (128 to 303 atoms): 24 to 60 s each on one H100.", "r²SCAN relaxation, 5 runs (303 atoms): 16 to 106 s each on one H200.", "r²SCAN relaxation, 8 runs (303 atoms): 528 to 743 s each on 16 vCPUs (AMD EPYC).", "RPBE single point, with a search for lower electronic states, in the DFT code, 3 runs (303 atoms): 46 to 71 s each on one H200.", "r²SCAN single point, with a search for lower electronic states, in the DFT code (303 atoms): 256 s on one H100."]}